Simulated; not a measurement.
{"film": "amorphous In–Zn oxide (In:Zn = 1:5)", "defect": "one added H", "method": "Plane-wave PAW DFT in VASP 6.6.1, with the potentials In_d, Ga_d_GW, Zn, O and H, at 450 eV, in a periodic amorphous cell of about 72 metal atoms, made self-consistent at the one k-point (¼, ¼, ¼). Each run begins with a rough one in PBEsol, which in a charged cell gives a BRMIX warning, as it starts from neutral atoms. Every run is a single point at a structure that r²SCAN relaxed in our DFT code, in a cell that a learned potential had quenched. A defect's structure is a minimum from a search about one site. It needn't be the lowest there, nor its charge the stable one. The cell has one defect for about 100 O, and a uniform background cancels any charge. Its O are matched to the perfect film's by the least movement, which also names any vacant site, and a distance from the defect is from the nearest of that site and its H. r²SCAN and LAK are meta-GGAs, and HSE06 is a screened hybrid. A quadrupole coupling, as NMR sees it, is C_Q = eQV_zz/h, where V_zz is the largest principal value in size of the electric field gradient at the nucleus, with the atoms at rest and no spin. η is that tensor's asymmetry, from 0 to 1, and near 1 the sign of C_Q means little. Q is 2.85783 for ²H, −25.58 for ¹⁷O, 772 for ¹¹⁵In, 107 for ⁷¹Ga and 122 for ⁶⁷Zn, in mb (Pyykkö, Mol. Phys. 116, 1328, 2018), the last good to 8%. The cores are frozen, so their polarisation is left out. The atoms described are any H, any hydroxyl's O, the nearest metal to any H on metal and, where electrons are trapped, the nearby metal or pair of metals whose spheres gain most s electrons in r²SCAN. Beside an H, those must also match the metals that hold the electrons in our DFT code. If that leaves no O or no metal, the most changed one is added, which is that within 4 Å whose 1s level the defect moves most, up or down. In, Ga and Zn count as bonded to O within 2.65, 2.35 and 2.5 Å, and to H within 2.45, 2.2 and 2.25, and H to O within 1.3.", "film's_making": "The film is modelled by 6 cubic, periodic and stoichiometric cells of 150 atoms, with no surface and no hydrogen of their own. A learned potential cooled each from a melt, at 30 K/ps from 1,900 to 700 K, at no pressure. Most compositions were cooled more slowly, but those like this one then tend to crystallise. 2 more of this film's cells were dropped for beginning to crystallise. r²SCAN relaxed the cells to zero pressure, though a cube keeps a shear stress of about 1 GPa, and aged them: it put a vacancy (neutral, and +2) or a proton at each O, or a hydride beside each metal atom, relaxed, undid that and relaxed again, and kept any form that was over 0.04 eV lower with no O–O or metal–metal bond. A wider search can still find lower ones. A sputtered or ALD film isn't made so, and its structure may differ.", "known_errors": "Against PySCF's r²SCAN with all electrons in 11 small molecules, the gradients at In, Ga and Zn were on average 10 to 12% too small with the usual potentials, and 2 to 4% with semicore ones, which free the next s and p shells. With either they were about 4% too small at O, and 3% too large at H. In four cells of amorphous InGaZnO₄, semicore potentials raised In's by 10%, Ga's by 9% and Zn's by 4%. No value here is corrected for that. In five defects' cells with the usual potentials, a cutoff of 600 eV or four k-points moved an element's in r²SCAN by under 1% on average. No larger cell was tried, and no second code has repeated a film.", "lab_check": "Against seven measured couplings of Zn, Ga and O in crystalline oxides and hydroxides, r²SCAN's median miss was 20%, which misses our bar of 15%, LAK's 20% and HSE06's 18%. r²SCAN's were 20 to 26% too small at three Ga, 43% at the one Zn, and up to 17% too large at three O. With semicore potentials, which we tried afterwards, its median miss was 18%. We found none at In or H, or in a film.", "series": "Quadrupole couplings: added H atoms in amorphous In–Zn oxide (In:Zn = 1:5)", "cell": {"name": "cell 1, site 131", "atoms_with_no_defect": "In12 Zn60 O78", "side_Å": 12.31, "film's_density_g/cm³": 5.92}, "charge": "+1", "hydrogen_is": "a hydroxyl", "atoms_within_4_Å_of_the_defect_or_described_below,_by_their_numbers_in_this_cell,_xyz_in_Å": "H 150: 0.00 0.00 0.00; O 130: -0.76 -0.57 0.19; Zn 15: -0.30 -2.12 -1.08; Zn 37: -0.45 -0.98 2.22; O 131: 2.06 1.36 -0.10; Zn 49: -2.42 0.65 0.36; Zn 32: 0.76 2.38 0.88; Zn 58: 2.11 0.08 -1.61; O 128: 0.73 -1.11 -2.37; O 146: 1.49 -1.17 2.18; O 93: -1.42 2.36 1.09; O 76: 3.03 -1.14 -0.42; Zn 53: 2.21 -2.55 0.94; O 144: 0.75 -3.48 -0.10; Zn 35: 0.27 0.35 -3.61; O 136: -1.00 0.39 3.48; O 125: -3.15 1.63 -1.14; Zn 65: 1.90 0.44 3.18; O 80: 1.24 2.23 2.76; O 135: -3.35 -0.28 1.84; Zn 51: -0.80 2.26 2.99; O 104: -1.28 -2.74 2.42; O 94: -3.55 -1.35 -0.99; In 9: 3.85 0.23 0.89", "about_this_form": ["A wider search in r²SCAN has since found a lower form at this site and charge.", "The film doesn't go back once this defect is undone, so its changes include a lasting rearrangement."], "nuclei": [{"nucleus": "²H of atom 150", "is": "a hydroxyl's H", "neighbours_(and_how_many_O_each_metal_has)": "nearest O at 0.970 and 2.47 Å; its O has Zn at 2.06 Å (4 O), Zn at 2.07 Å (4 O), Zn at 2.09 Å (4 O)", "C_Q_MHz": {"r²SCAN": 0.293, "LAK": 0.293, "HSE06": 0.294}, "η": {"r²SCAN": 0.04, "LAK": 0.05, "HSE06": 0.04}}, {"nucleus": "¹⁷O of atom 130", "is": "a hydroxyl's O", "neighbours_(and_how_many_O_each_metal_has)": "Zn at 2.06 Å (4 O), Zn at 2.07 Å (4 O), Zn at 2.09 Å (4 O); H at 0.970 Å", "from_the_defect_Å": 0.97, "in_the_perfect_film": "Zn at 1.98 Å (4 O), Zn at 1.99 Å (4 O), Zn at 2.00 Å (4 O), Zn at 2.06 Å (4 O)", "moved_from_there_Å": 0.19, "in_the_perfect_film_in_r²SCAN": {"C_Q_MHz": -2.36, "η": 0.34}, "C_Q_MHz": {"r²SCAN": -6.28, "LAK": -6.61, "HSE06": -6.34}, "η": {"r²SCAN": 0.44, "LAK": 0.38, "HSE06": 0.45}}, {"nucleus": "⁶⁷Zn of atom 37", "is": "the most changed metal within 4 Å", "neighbours": "O at 1.94, 1.95, 1.96 and 2.09 Å; nearest metal Zn at 2.91 Å", "from_the_defect_Å": 2.46, "in_the_perfect_film": "O at 1.95, 1.98, 2.00 and 2.00 Å; nearest metal Zn at 2.95 Å", "moved_from_there_Å": 0.17, "in_the_perfect_film_in_r²SCAN": {"C_Q_MHz": 6.0, "η": 0.35}, "C_Q_MHz": {"r²SCAN": 17.2, "LAK": 17.7, "HSE06": 17.8}, "η": {"r²SCAN": 0.14, "LAK": 0.14, "HSE06": 0.14}}], "other_atoms_within_4_Å": {"columns": "the atom (and its neighbours), its distance from the defect in Å, C_Q in MHz in the perfect film in r²SCAN, the same here in r²SCAN, LAK and HSE06, and η here in r²SCAN", "rows": ["Zn 15 (4 O) 2.40 -18.4 -16.3 -16.6 -16.9 0.54", "O 131 (InZn3) 2.47 -2.03 1.41 1.32 1.42 0.70", "Zn 49 (4 O) 2.53 -15.5 -19.9 -20.3 -20.7 0.48", "Zn 32 (4 O) 2.65 27.9 29.2 29.7 29.6 0.31", "Zn 58 (4 O) 2.66 26.4 28.0 28.5 28.5 0.35", "O 128 (Zn4) 2.71 2.79 2.26 2.20 2.32 0.82", "O 146 (Zn4) 2.89 -2.14 -2.19 -2.05 -2.24 0.88", "O 93 (Zn5) 2.96 -1.85 -1.80 -1.76 -1.84 0.32", "O 76 (InZn3) 3.26 -2.26 2.45 2.33 2.56 0.92", "Zn 53 (5 O) 3.51 10.2 -8.7 -9.0 -9.1 0.96", "O 144 (Zn5) 3.56 1.35 1.40 1.37 1.42 0.18", "Zn 35 (4 O) 3.64 8.2 24.8 25.2 25.4 0.20", "O 136 (InZn3) 3.65 -2.33 -2.58 -2.53 -2.58 0.07", "O 125 (Zn4) 3.73 -2.06 -2.25 -2.10 -2.37 0.45", "Zn 65 (4 O) 3.73 18.7 17.8 18.3 18.6 0.51", "O 80 (In2Zn3) 3.76 -1.70 -1.51 -1.46 -1.56 0.77", "O 135 (InZn3) 3.83 1.35 1.47 1.44 1.50 0.80", "Zn 51 (4 O) 3.84 -17.9 -15.7 -16.0 -16.4 0.73", "O 104 (InZn3) 3.87 -1.60 -1.61 -1.47 -1.64 0.25", "O 94 (InZn2) 3.93 3.50 -3.26 3.08 -3.46 0.98", "In 9 (5 O) 3.96 -221 -239 -240 -256 0.53"]}, "run_times": ["r²SCAN ground state, with core levels and field gradients, in VASP, 2 runs (150 to 151 atoms): 357 to 479 s each on 16 vCPUs (AMD EPYC, Intel Xeon).", "LAK ground state, with core levels and field gradients, in VASP (151 atoms): 387 s on 16 vCPUs (Intel Xeon).", "HSE06 ground state, with core levels and field gradients, in VASP (151 atoms): 1,868 s on 16 vCPUs (Intel Xeon)."]}